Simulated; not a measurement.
{"formula": "ScHf2NiCu2Al3", "space_group": "Amm2", "property": "relaxed structure and formation energy", "method": {"name": "r²SCAN", "program": "dft", "known_error": "On alloys and other crystals with few anions or none in our tests, it missed measured formation enthalpies by 0.05 eV per atom and volumes by 1.5% on average. Its competing phases and elements may have used any of our builds. Put on one zero, their energies agreed within 0.13 meV per atom in nine of ten, but about one magnetic run in fifty ended in another state."}, "notes": ["A learned potential took the relaxation's first steps, and DFT finished it. No distortion of lower symmetry was looked for, except any that an order of spins or orbitals brings, so the crystal may be unstable against one.", "The values with spin–orbit coupling rest on a further run, with no atom moved. All the others leave it out.", "The hull is built from a list of measured and predicted phases of these elements, in the same method. Most of those were relaxed by a learned potential and then loosely by DFT, which in a few left the potential's cell as it was.", "In our tests the cohesive energies of 22 transition metals missed by 0.4 eV per atom on average, and a compound carries its elements' errors in proportion.", "The states at the Fermi level are averaged over about 0.1 eV.", "A label such as Al1 counts that element's sites, in the structure's order.", "Our list of phases has no other structure of this formula, so none was compared."], "values": {"formation_energy_eV_per_atom": -0.54, "energy_above_hull_meV_per_atom": 9, "cohesive_energy_eV_per_atom": 4.98, "band_gap_eV": 0.0, "states_at_fermi_level_per_eV_per_atom": 0.51, "unenhanced_sommerfeld_coefficient_mJ_per_K2_per_mol_of_atoms": 1.19, "density_g_per_cm3": 7.73, "volume_Å3_per_atom": 15.97, "magnetic_order": "none", "formation_energy_with_spin_orbit_eV_per_atom": -0.54, "band_gap_with_spin_orbit_eV": 0.0, "states_at_fermi_level_with_spin_orbit_per_eV_per_atom": 0.51, "dimensions_of_bonding": 3, "is_polar": true, "nearest_neighbours_Å": {"Cu–Al": 2.48, "Ni–Al": 2.52, "Hf–Ni": 2.65, "Sc–Ni": 2.69}, "neighbours": {"Sc": "1 Ni at 2.69 Å, 4 Cu at 2.79 Å, 6 Al (2 at 2.99 and 4 at 3.06 Å) and 4 Hf at 3.38 Å", "Hf": "1 Ni at 2.65 Å, 4 Cu at 2.78 Å, 6 Al (2 at 2.99 and 4 at 3.05 Å), 2 Sc at 3.38 Å and 2 Hf at 3.39 Å", "Ni": "6 Al (2 at 2.52 and 4 at 2.53 Å), 2 Hf at 2.65 Å and 1 Sc at 2.69 Å", "Cu": "3 Al (1 at 2.48, 1 at 2.51 and 1 at 2.52 Å), 4 Hf at 2.78 Å and 2 Sc at 2.79 Å", "Al1": "2 Cu at 2.51 Å, 2 Ni at 2.52 Å, 2 Al at 2.71 Å, 2 Sc at 2.99 Å and 4 Hf at 3.05 Å", "Al2": "2 Cu at 2.48 and 2.52 Å, 2 Ni at 2.53 Å, 2 Al at 2.71 and 2.72 Å, 4 Hf (2 at 2.99 and 2 at 3.05 Å) and 2 Sc at 3.06 Å"}, "shortest_distances_of_other_pairs_Å": {"Cu–Cu": 3.73, "Sc–Sc": 3.97, "Ni–Ni": 3.97}, "lowest_mixture_of_other_formulas": [{"formula": "Hf3NiCu2Al3", "space_group": "P-62m", "share_of_atoms": 0.5, "formation_energy_eV_per_atom": -0.545, "structure_is_from": "OQMD"}, {"formula": "ScCuAl", "space_group": "P-62m", "share_of_atoms": 0.333, "formation_energy_eV_per_atom": -0.493, "structure_is_by_analogy": true}, {"formula": "HfNiAl", "space_group": "P-62m", "share_of_atoms": 0.167, "formation_energy_eV_per_atom": -0.674, "structure_is_from": "the Materials Project"}], "energy_above_that_mixture_meV_per_atom": 9}, "structure": {"cell": {"a": 3.968, "b": 11.183, "c": 6.477}, "sites": [["Sc", "2a", 0, 0, 0], ["Hf", "4d", 0, 0.2056, 0.3815], ["Ni", "2a", 0, 0, 0.5849], ["Cu", "4e", 0.5, 0.1676, 0.0888], ["Al", "2b", 0.5, 0, 0.3463], ["Al", "4e", 0.5, 0.1216, 0.7083]], "relaxed_in": "r²SCAN", "before_relaxation": {"source": "a calculated one from the Open Quantum Materials Database", "space_group": "Amm2", "cell": {"a": 3.947, "b": 11.267, "c": 6.542}, "sites": [["Sc", "2a", 0, 0, 0], ["Hf", "4d", 0, 0.2061, 0.382], ["Ni", "2a", 0, 0, 0.5861], ["Cu", "4e", 0.5, 0.1674, 0.0893], ["Al", "2b", 0.5, 0, 0.3461], ["Al", "4e", 0.5, 0.1217, 0.7094]]}}, "notes_on_the_results": {"notes": ["The formation energy is relative to hcp Sc (ferromagnetic in r²SCAN, unlike the real metal; the moments lower that metal by about 40 meV per Sc atom), hcp Hf, ferromagnetic fcc Ni, fcc Cu and fcc Al.", "No lower state came from starting with parallel spins."]}, "run_times": {"relaxation_and_ground_state": ["The learned potential PET-OMat, first guess at the structure, which DFT may not use (9 atoms): 8 s on 4 vCPUs (AMD EPYC).", "r²SCAN single point, 5 runs (9 atoms): from 14 s (224 k-points, light settings) to 35 s (648 k-points) on 4 vCPUs (AMD EPYC), summing to 2.2 min.", "r²SCAN relaxation, 2 runs (9 atoms): 18 s (288 k-points, 7 steps) and 18 s (648 k-points, 4 steps) on 16 vCPUs (AMD EPYC).", "r²SCAN single point with band energies (9 atoms, 324 k-points, bands at 247 k-points): 18 s on 16 vCPUs (AMD EPYC).", "r²SCAN single point with density of states (9 atoms, 150 k-points, 1,200-point k-mesh for the density of states): 17 s on 16 vCPUs (AMD EPYC).", "r²SCAN+SOC single point with density of states (9 atoms, 150 k-points, 1,200-point k-mesh for the density of states): 45 s on 16 vCPUs (AMD EPYC).", "Together these used 40 vCPU-minutes."]}}